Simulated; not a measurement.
{"formula": "Na2AuAs", "space_group": "Cmcm", "property": "band gap under pressure", "method": {"name": "r²SCAN, from cells of slightly less and more volume with the shape and atoms relaxed, at 0 K", "program": "dft", "known_error": "In our tests of r²SCAN on nine mostly stiff crystals without moments, the gap's dE/d ln V was on average 1.0 eV from the measured one and its dE/dP 7 meV per GPa, though a soft crystal's error per GPa can be many times that."}, "notes": ["The slopes leave out spin–orbit coupling, which can change them.", "The remaining notes are on the crystal's structure and ground state.", "With spin–orbit coupling a gap in r²SCAN is usually too narrow, so it needn't be nearer the real one than the gap without."], "caution": "Some of these results are doubtful; see the notes after them.", "structure": {"cell": {"a": 8.792, "b": 7.092, "c": 5.755}, "sites": [["Na", "8g", 0.1792, 0.3464, 0.25], ["Au", "4a", 0, 0, 0], ["As", "4c", 0, 0.71, 0.25]], "relaxed_in": "r²SCAN", "starting_structure": "a calculated one from the Materials Project"}, "values": {"gap_slope_with_pressure_meV_per_GPa": null, "gap_slope_with_log_volume_eV": null, "least_direct_gap_slope_with_log_volume_eV": 0.0, "hydrostatic_bulk_modulus_GPa": 33.1}, "ground_state": {"method": "r²SCAN", "program": "dft", "energy_above_hull_meV_per_atom": 0, "band_gap_eV": 0.58, "band_gap_with_spin_orbit_eV": 0.44, "magnetic_order": "none"}, "notes_on_the_results": {"notes": ["With 2% less and more volume (steps of 0.02 in ln V), and the shape and atoms relaxed, the pressure changes by +0.70 and −0.63 GPa, which is a bulk modulus of 33.1 GPa. Each 1% of volume changes a by 0.41%, b by 0.17% and c by 0.42%.", "The r²SCAN gap changes by −87 meV when squeezed and by +29 meV when stretched. Those make no single slope, as the top of the valence bands moves to another k-point when stretched. The squeezed side alone gives a dE/d ln V of 4.36 eV and the stretched side 1.46, and neither counts as a result.", "The least direct gap changes by +1 meV when squeezed and by +1 meV when stretched, so its dE/d ln V is 0.00 eV and its dE/dP is 0.0 meV per GPa. The two sides differ, so that slope is rough.", "A slope of under 1 eV in the volume is within the method's error, so even its sign is unsure.", "The remaining notes are on the crystal's structure and ground state.", "At its size, the gap in r²SCAN is typically 20 to 40% too narrow, by our tests, and can be under half the real one."]}, "run_times": {"this_property": ["r²SCAN relaxation in a fixed cell, 8 runs (8 atoms, 240 k-points): from 6 s (1 step) to 13 s (4 steps) on 16 vCPUs (AMD EPYC), summing to 79 s.", "r²SCAN single point with band energies, 3 runs (8 atoms, 144 k-points, bands at 40 k-points): 10 to 12 s each on 4 vCPUs (AMD EPYC), summing to 32 s.", "Together these used 23 vCPU-minutes."]}}